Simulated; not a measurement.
{"fragment": "RhF3", "formula": "RhF3", "covered_by": "Al(CH3)*, 6 in the cell, or 5.9 a nm²", "face": "RhAl(110)", "about": "Part of a network of reactions for the thermal atomic layer deposition of RhAl on itself. The slab was cut from the crystal at rev-vdW-DF2's lattice (a = 2.990 Å), and is 6.4 Å thick, with its lowest 50% of atoms held and Al and Rh outermost. In rev-vdW-DF2 it had the lowest surface energy of 8 endings of 5 low-index faces that aren't polar, each in its smallest cell, at chemical potentials midway between those of the film's equilibria with its two neighbouring solids. In rev-vdW-DF2's tests of this slab with Cl, CO and an adatom, a finer k-mesh than the energies' moved an energy of adsorption by up to 0.04 eV (2.3%), a wider cell (where the site was the same) by 0.009 eV (0.5%), and more held layers by 0.06 eV (3.7%), where the percentages are of those energies' mean size.", "method": "Plane-wave PAW DFT in our DFT code. rev-vdW-DF2 made the structures and vibrations, from starts that learned potentials proposed, and r²SCAN+rVV10, optB88-vdW and RPBE are single points on those structures. optB88-vdW is close kin to rev-vdW-DF2, so their agreement shows little. RPBE has no dispersion, so it binds large fragments too weakly, to the slab and to each other. A star marks what is adsorbed. Energies are electronic, with no zero-point energy unless they say so. PET-MAD ran with D3 dispersion. The slab is Al32Rh32, with its lowest 32 atoms held, in a cell of 1.01 nm² by 27.5 Å, with a dipole correction. Its k-mesh is 2×2 shifted for structures and 3×3 for energies, which are extrapolated from a Gaussian smearing of 0.2 eV. Each energy had a search for lower electronic states. rev-vdW-DF2's also tested for a magnet, and the other methods have spin only where it found one. In a bond or a structure the slab's atoms are marked (s) and the layer's (l), and z is from the slab's highest atom under the layer alone. Atoms count as bonded within 1.22 times the sum of their covalent radii plus 0.1 Å, and hollows of different stacking aren't told apart. The layer's copies are spectators, and whatever the equation names is added to them. Every structure has that same count, which stay whole on the slab but are arranged anew, and its energy is taken against the layer alone, as its own search arranged it, which needn't be the lowest way. What is added can squeeze the spectators into the rest of a small cell, which can cost more than on a wide face at this coverage. Only a metal atom that is added, bare or in a complex, may bond to spectators, and not if one of its ligands is their like. Any other bond to one counts as another species, and so as another step. Whether such a layer would form, or last at a process's temperature, isn't tested here.", "the_layer_alone_in_rev-vdW-DF2": {"copies_by_their_bonds": {"Al to 2 Al and 2 Rh": 6}}, "known_errors": ["Against 9 binding energies of H, O and small molecules on Ru, Rh and Ir, derived from measurements, the mean absolute error was 0.33 eV (29% of the mean size) in rev-vdW-DF2, 0.49 (43%) in r²SCAN+rVV10, 0.33 (29%) in optB88-vdW and 0.29 (25%) in RPBE. In rev-vdW-DF2, all of them were too strong. RPBE's error is mostly that of NH₃ and two alkanes, which it binds too weakly or not at all. In rev-vdW-DF2, 7 differences between them of over 0.2 eV (0.61 on average) were 25% off, and 100% had the right sign. So rev-vdW-DF2 missed our pass mark (0.2 eV and 25%, with differences under 50% off and 85% right in sign). Trends between faces are barely tested. No measured case had a halogen, a precursor or a large ligand, or was on Mo or a compound.", "In all 26 whole reactions that were checked against tabulated enthalpies (of metal halides, carbonyls and RuO₄), all four methods put the way from the gaseous precursor to the film too far uphill, by a mean 1.6 to 1.9 eV a molecule (47% to 57% of the mean size). Their spread doesn't show this error, and how it's shared among the steps is unknown.", "That check is of clean faces. Among spectators only two values were checked, water's binding among O on Ru and CO's barrier to burning among O on Rh (with 0.44 of a layer, against the measured 0.5), and the mean absolute error was 0.18 eV (20% of the mean size) in rev-vdW-DF2, 0.33 (37%) in r²SCAN+rVV10, 0.18 (21%) in optB88-vdW and 0.27 (30%) in RPBE. These are too few for a pass.", "A lower arrangement may exist. A fragment that is no step's reactant has seldom had such a start.", "Of 161 random states and tops on covered faces, a search twice as long from another seed found one lower by over 0.1 eV for 29 (18%), by 1.12 eV at most, and only a higher one for 25. It found one for 1 of the 2 that had none.", "In 14 random cases with no spin in the narrower cells, VASP's r²SCAN+rVV10 gave the saddles' heights over their two ends within 0.008 eV of this program's on average (1.0% of their mean size), and 0.04 eV at worst."], "search": "The learned potential PET-MAD relaxed 72 starts, and then 32 changes to the lowest. Some were set aside, as it bonded to a spectator (63 starts); a spectator broke up (3 starts). Another learned potential relaxed the lowest again. DFT relaxed 5 of the proposed structures.", "outcome": "No minimum was found in which it and the layer both stay whole, with no bond between them that would count as another species. In rev-vdW-DF2 the lowest of the starts that broke gave RhF2* + F*, and didn't leave the layer and the slab as they were.", "run_times": ["a search for a fragment's layers with the learned potential PET-MAD (124 atoms): 4,062 s on 16 vCPUs (AMD EPYC).", "anneals by molecular dynamics, and relaxations with a learned potential, and not DFT (94 atoms): 53 s on one shared H100.", "relaxations with a learned potential, and not DFT, 2 runs (94 to 98 atoms): 2 s each on one shared H100.", "rev-vdW-DF2 relaxation of a slab in our DFT code, 9 runs (94 to 98 atoms): 95 to 1,341 s each on 16 vCPUs (AMD EPYC, Intel Xeon).", "rev-vdW-DF2 single point on a slab in our DFT code, with a search for lower electronic states, 3 runs (94 atoms): 62 to 280 s each on 16 vCPUs (AMD EPYC, Intel Xeon).", "a search for a fragment's poses with the learned potential PET-MAD (68 atoms): 336 s on 16 vCPUs (AMD EPYC).", "a search for a fragment's poses among spectators with the learned potential PET-MAD (98 atoms): 690 s on 16 vCPUs (AMD EPYC).", "r²SCAN+rVV10 single point on a slab in our DFT code, with a search for lower electronic states (94 atoms): 125 s on 16 vCPUs (AMD EPYC).", "optB88-vdW single point on a slab in our DFT code, with a search for lower electronic states (94 atoms): 81 s on 16 vCPUs (Intel Xeon).", "RPBE single point on a slab in our DFT code, with a search for lower electronic states (94 atoms): 35 s on 16 vCPUs (AMD EPYC)."]}